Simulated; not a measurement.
{"formula": "In2O(AsO4)", "space_group": "P-1", "property": "band gap under pressure", "method": {"name": "r²SCAN, from cells of slightly less and more volume with the shape and atoms relaxed, at 0 K", "program": "dft", "known_error": "In our tests of r²SCAN on nine mostly stiff crystals without moments, the gap's dE/d ln V was on average 1.0 eV from the measured one and its dE/dP 7 meV per GPa, though a soft crystal's error per GPa can be many times that."}, "notes": ["The remaining notes are on the crystal's structure and ground state.", "The gap of an oxide of Zn, Cd, In or tetravalent Sn in r²SCAN is often half the real one."], "caution": "Some of these results are doubtful; see the notes after them.", "structure": {"cell": {"a": 5.326, "b": 6.494, "c": 6.962, "alpha": 107.34, "beta": 109.08, "gamma": 95.24}, "sites": [["In", "2i", 0.0642, 0.2852, 0.0115], ["In", "2i", 0.3373, 0.8735, 0.7398], ["As", "2i", 0.3359, 0.3201, 0.6011], ["O", "2i", 0.0846, 0.3081, 0.3714], ["O", "2i", 0.1981, 0.1679, 0.7168], ["O", "2i", 0.2557, 0.9842, 0.038], ["O", "2i", 0.3954, 0.7726, 0.4395], ["O", "2i", 0.4597, 0.5787, 0.7874]], "relaxed_in": "r²SCAN", "starting_structure": "a guess, made by putting other elements into another crystal's structure, and relaxing or resizing it with learned potentials"}, "values": {"gap_slope_with_pressure_meV_per_GPa": null, "gap_slope_with_log_volume_eV": null, "least_direct_gap_slope_with_log_volume_eV": -6.78, "hydrostatic_bulk_modulus_GPa": 87.7}, "ground_state": {"method": "r²SCAN", "program": "dft", "energy_above_hull_meV_per_atom": 62, "band_gap_eV": 2.28, "magnetic_order": "none"}, "notes_on_the_results": {"notes": ["With 2% less and more volume (steps of 0.02 in ln V), and the shape and atoms relaxed, the pressure changes by +1.84 and −1.67 GPa, which is a bulk modulus of 87.7 GPa. Each 1% of volume changes a by 0.31%, b by 0.24% and c by 0.47%, and the angles too.", "The r²SCAN gap changes by +96 meV when squeezed and by −107 meV when stretched. Those make no single slope. The squeezed side alone gives a dE/d ln V of −4.80 eV and the stretched side −5.34, and neither counts as a result.", "The least direct gap changes by +132 meV when squeezed and by −139 meV when stretched, so its dE/d ln V is −6.78 eV and its dE/dP is 77.3 meV per GPa."]}, "run_times": {"this_property": ["r²SCAN relaxation in a fixed cell, 9 runs (16 atoms, 200 k-points): from 17 s (3 steps) to 53 s (6 steps) on 16 vCPUs, summing to 4.4 min.", "r²SCAN single point with band energies, 3 runs (16 atoms, 48 k-points, bands at 79 k-points): 9 to 10 s each on 16 vCPUs (Intel Xeon), summing to 28 s.", "Together these used 78 vCPU-minutes."]}}